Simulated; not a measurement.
{"formula": "Co3(P2O7)2", "space_group": "P2_1/c", "property": "effective masses", "method": {"name": "r²SCAN+U without spin–orbit coupling or phonons, as the bare bands' conductivity masses, averaged over each edge's carriers at 300 K", "program": "The DFT code and BoltzTraP2 26.3.1"}, "notes": ["A carrier's mass is the harmonic mean over directions.", "The distance to the next band is the least at one k-point, among the states within 0.1 eV of the edge.", "The moments are held in their order, which a real crystal may have lost at 300 K. Another order, even of nearly the same energy, can halve or double a heavy mass.", "Values are capped at 50 mₑ. A heavier mass is only rough, and the interpolation's noise can make it far too light.", "These masses can depend strongly on the U, and with the same U two codes differed by a quarter in one of our tests. Real carriers in such a crystal may hop as small polarons, which are left out.", "Coordinates of k are in the reciprocal axes of the conventional cell.", "The remaining notes are on the crystal's structure and ground state.", "In our tests on oxides, the gap in r²SCAN with a U missed measured ones by 0.5 eV on average, and was about as often too wide as too narrow.", "r²SCAN+U can choose the wrong magnetic order, or give one to a crystal that really has none."], "caution": "Some of these results are doubtful; see the notes after them.", "structure": {"cell": {"a": 7.196, "b": 7.783, "c": 9.269, "beta": 109.77}, "sites": [["Co", "2a", 0, 0, 0], ["Co", "4e", 0.1956, 0.1251, 0.5312], ["P", "4e", 0.1137, 0.7121, 0.8019], ["P", "4e", 0.4007, 0.0406, 0.2895], ["O", "4e", 0.0011, 0.2137, 0.8711], ["O", "4e", 0.0345, 0.5796, 0.8884], ["O", "4e", 0.1312, 0.615, 0.3795], ["O", "4e", 0.2664, 0.1069, 0.1318], ["O", "4e", 0.3257, 0.6507, 0.8095], ["O", "4e", 0.3721, 0.152, 0.4137], ["O", "4e", 0.3851, 0.5127, 0.1923]], "relaxed_in": "r²SCAN+U (U = 2.3 eV on Co)", "starting_structure": "a calculated one from the Materials Project"}, "values": {"electron_mass_mₑ": 7.9, "electron_masses_by_direction_mₑ": {"along a": 2.7, "along b": "over 50", "normal to the ab plane": "over 50"}, "electron_density_of_states_mass_mₑ": 10, "effective_density_of_conduction_states_at_300_K_per_cm3": 8.4e+20, "conduction_bottom_at": "zone-boundary point k = (0, 0.5, 0)", "distance_to_the_next_conduction_band_of_its_spin_eV": 0.46, "hole_mass_mₑ": 3.3, "hole_masses_by_direction_mₑ": {"along a": 1.1, "along b": 32, "normal to the ab plane": "over 50"}, "hole_density_of_states_mass_mₑ": 6.6, "effective_density_of_valence_states_at_300_K_per_cm3": 4.2e+20, "valence_top_at": "zone-boundary point k = (0, 0.5, 0.5)", "distance_to_the_next_valence_band_of_its_spin_eV": 0.51}, "ground_state": {"method": "r²SCAN+U", "program": "dft", "energy_above_hull_meV_per_atom": 42, "magnetic_order": "antiferromagnetic", "kind_of_order_is_decided_in_this_method": false}, "notes_on_the_results": {"notes": ["Electrons, whose edge lies at the zone-boundary point k = (0, 0.5, 0): 2.66 mₑ along a, 180 along b and 1400 normal to the ab plane, with a harmonic mean of 7.86. Their density-of-states mass, with all bands and valleys, is 10.4 mₑ. At the edge's own wavevector, the next band of its spin lies 0.58 eV higher. Among the states within 0.1 eV of the edge, that vertical distance falls to about 0.46 eV.", "The valence band comes within 0.02 eV of its top at the zone-boundary point k = (0, 0.5, 0) too.", "Holes, whose edge lies at the zone-boundary point k = (0, 0.5, 0.5): 1.15 mₑ along a, 31.6 along b and 1400 normal to the ab plane, with a harmonic mean of 3.33. Their band comes within 0.02 eV of that edge at the zone-boundary point k = (0, 0.5, 0), where the gap counts as direct. Their density-of-states mass, with all bands and valleys, is 6.57 mₑ. At the edge's own wavevector, the next band of its spin lies 0.63 eV lower. Among the states within 0.1 eV of the edge, that vertical distance falls to about 0.51 eV.", "HSE06 puts the conduction bottom at zone-boundary point k = (0, 0.5, 0.5), so the electrons' masses may differ from these.", "The real crystal may be a metal, without these band edges."], "on_the_method": {"known_error": "We have no test on magnets or on bands as narrow as its electrons' and holes', whose masses depend strongly on the functional and the U, and whose real carriers often hop as small polarons."}}, "run_times": {"this_property": ["r²SCAN+U single point with band energies, 6 runs (42 atoms, 96 k-points, spin-polarised): from 62 s (bands at 1 k-point) to 3.8 min (bands at 320 k-points) on 16 vCPUs (AMD EPYC), summing to 15 min.", "BoltzTraP2, band interpolation and Boltzmann transport (42 atoms, 4 bands, 586 irreducible k-points): 5 s on 4 vCPUs (Intel Xeon).", "Together these used 4.0 vCPU-hours."]}}